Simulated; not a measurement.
{"formula": "La2CoIr3As4", "space_group": "P-4m2", "property": "Bader charges", "method": {"name": "r²SCAN, with Bader's analysis of the density", "program": "our DFT code", "known_error": "In our tests on over 100 crystals, our DFT code's and VASP's mean charges of an element differed by 0.01 e in the median, and by about 0.3 e at most, in perchlorates, where our DFT code's match a calculation with all the electrons."}, "notes": ["Sites are numbered by element in the order of the structure's list, and are given only where an element's atoms differ by 0.05 e or more.", "A Bader charge is not an oxidation state: in a salt it's usually smaller, and in an alloy it also counts how the atoms share the space.", "Our own script averages the atoms' charges, and gives any maximum of the density on a bond between two like atoms of a non-metal or metalloid to those atoms.", "Electrons between the atoms, as in an electride, count as an atom's unless the density has a maximum there.", "The values leave out spin–orbit coupling.", "The remaining notes are on the crystal's structure and ground state.", "r²SCAN puts the magnetic metals Cr, Fe and Co too low in energy beside many of their compounds, so one that has been made can seem unstable, most of all where that element is among its competing phases.", "r²SCAN can give a metal moments that are too large, or that the real one lacks, and can choose the wrong order."], "structure": {"cell": {"a": 4.362, "c": 9.753}, "sites": [["La", "2g", 0, 0.5, 0.2526], ["Co", "1a", 0, 0, 0], ["Ir", "1b", 0.5, 0.5, 0], ["Ir", "2g", 0, 0.5, 0.6157], ["As", "1c", 0.5, 0.5, 0.5], ["As", "1d", 0, 0, 0.5], ["As", "2g", 0, 0.5, 0.8725]], "relaxed_in": "r²SCAN", "starting_structure": "a calculated one from the Alexandria database"}, "values": {"mean_charges_e": {"La": 1.6, "Co": 0.16, "Ir": -0.82, "As": -0.22}, "charges_of_unlike_sites_e": {"As1": -0.05, "As2": -0.05, "As3": -0.4}, "mean_basin_volumes_Å3": {"La": 20.4, "Co": 13.8, "Ir": 20.8, "As": 17.1}}, "ground_state": {"method": "r²SCAN", "program": "our DFT code", "energy_above_hull_meV_per_atom": 39, "magnetic_order": "antiferromagnetic"}, "run_times": {"this_property": ["Our DFT code, r²SCAN single point with Bader charges (20 atoms, 256 k-points, spin-polarised): 1.9 min on 16 vCPUs (AMD EPYC)."]}}